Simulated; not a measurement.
{"formula": "BaLa4Si3O13", "space_group": "P6_3", "property": "spin–orbit splittings at the band edges", "method": {"name": "r²SCAN with spin–orbit coupling", "program": "dft", "known_error": "In our tests on 11 semiconductors with no atom heavier than tellurium, r²SCAN's split-off energies were typically 5% under the measured ones (in Carrier and Wei, arXiv:cond-mat/0403409), while its gaps are usually too narrow, and its spin splittings have had only one test against measurement (Sakano et al., arXiv:1205.3005)."}, "notes": ["The bands, and so the gap, were made self-consistent with spin–orbit coupling, with no atom moved.", "The remaining notes are on the crystal's structure and ground state.", "The gap in r²SCAN is typically 20 to 30% too narrow, by our tests."], "structure": {"cell": {"a": 9.77, "c": 7.351}, "sites": [["Ba", "2b", "1/3", "2/3", 0.0004], ["La", "2b", "1/3", "2/3", 0.4985], ["La", "6c", 0.0113, 0.2422, 0.753], ["Si", "6c", 0.0267, 0.3941, 0.2489], ["O", "2a", 0, 0, 0.2411], ["O", "6c", 0.0771, 0.3275, 0.4265], ["O", "6c", 0.0962, 0.3453, 0.0733], ["O", "6c", 0.1129, 0.5858, 0.2716], ["O", "6c", 0.1639, 0.6884, 0.7281]], "relaxed_in": "r²SCAN", "starting_structure": "a guess, made by putting other elements into another crystal's structure, and relaxing or resizing it with learned potentials"}, "values": {"r²SCAN_gap_without_the_coupling_eV": 5.17, "r²SCAN_gap_with_the_coupling_eV": 5.14, "valence_top_at": "Γ", "conduction_bottom_at": "Γ", "valence_spin_splitting_meV": 0, "valence_spin_splitting_coefficient_α_eV_Å": "under 0.05", "conduction_spin_splitting_meV": 5, "conduction_spin_splitting_coefficient_α_eV_Å": "under 0.05"}, "ground_state": {"method": "r²SCAN", "program": "dft", "energy_above_hull_meV_per_atom": 0, "magnetic_order": "none"}, "notes_on_the_results": {"notes": ["Without the coupling, neither edge is a threefold level that lies clear of the other bands, so no split-off energy is given.", "Spins at the valence edge: the band's two branches lie within 1 meV of each other. Near Γ they have no splitting that is linear in k, or one with a coefficient under 0.05 eV Å.", "Spins at the conduction edge: the band's two branches lie 4.8 meV apart. The edge lies 0.071 Å⁻¹ from Γ, where time reversal makes them meet, and under 1 meV lower than the band there. Near Γ they have no splitting that is linear in k, or one with a coefficient under 0.05 eV Å. The fit gives about 0.033, which is too small to be resolved here."]}, "run_times": {"this_property": ["r²SCAN+SOC single point with band energies (42 atoms, 3×3×3 k-mesh, with a search for the band edges over many further k-points): 3.9 min on 16 vCPUs (AMD EPYC)."]}}